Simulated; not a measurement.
{"formula": "NiIr3", "space_group": "I4/mmm", "property": "Mössbauer parameters", "of": {"nucleus": "193Ir"}, "method": {"name": "r²SCAN", "program": "dft", "known_error": "These runs use the DFT code's usual PAW data, as the ground state did."}, "notes": ["The hyperfine field rests on the calculated magnetic order, leaves out its orbital and dipolar parts, which can be as large, and isn't given as a value. It has hardly been tested at this nucleus, and may be several times off.", "Spin–orbit coupling is left out, which can move the gradients at and beside Ir. In our tests it moved some heavy elements' by next to nothing, and Bi's in Bi₂Se₃ by over half.", "The gradients are those of the magnetic state, whose order, uneven filling of the orbitals or slight distortion can give a site a gradient or an asymmetry that the structure's symmetry forbids.", "The line was fitted to shifts from −2.26 to +0.26 mm/s, so one outside that range may be further off.", "The remaining notes are on the crystal's structure and ground state.", "r²SCAN can give a metal moments that are too large, or that the real one lacks, and can choose the wrong order."], "caution": "The crystal's structure or ground state is in some doubt; see the notes after the results.", "values": {"sites": {"Ir1": {"isomer_shift_mm_per_s": 0.34, "quadrupole_splitting_mm_per_s": -0.85, "Vzz_1e21_V_per_m2": -5.42, "asymmetry": 0.36, "Vzz_axis": "at right angles to c", "contact_hyperfine_field_T": null}, "Ir2": {"isomer_shift_mm_per_s": 0.33, "quadrupole_splitting_mm_per_s": 0.61, "Vzz_1e21_V_per_m2": 3.97, "asymmetry": 0, "Vzz_axis": "along c", "contact_hyperfine_field_T": null}, "Ir3": {"isomer_shift_mm_per_s": 0.28, "quadrupole_splitting_mm_per_s": -1.27, "Vzz_1e21_V_per_m2": -8.22, "asymmetry": 0, "Vzz_axis": "along c", "contact_hyperfine_field_T": null}}, "mean_isomer_shift_mm_per_s": 0.32}, "structure": {"cell": {"a": 3.771, "c": 15.174}, "sites": [["Ni", "4e", 0, 0, 0.1224], ["Ir", "4c", 0, 0.5, 0], ["Ir", "4d", 0, 0.5, 0.25], ["Ir", "4e", 0, 0, 0.3735]], "relaxed_in": "r²SCAN", "starting_structure": "a calculated one from the Alexandria database"}, "ground_state": {"method": "r²SCAN", "program": "dft", "energy_above_hull_meV_per_atom": 58, "magnetic_order": "ferromagnetic"}, "notes_on_the_results": {"notes": ["The parameters are for atoms at rest. Velocities are for the γ ray of 73 keV. The splitting has the sign of eQVzz, for the ground level's tabulated quadrupole moment Q of +751 mb (Stone, IAEA, INDC(NDS)-0833, 2021). A site's number counts its element's sites in the structure's order.", "At Ir1 the calculation gives a contact hyperfine field of −25.2 T, counted as positive along the crystal's net spin moment.", "At Ir2 the calculation gives a contact hyperfine field of −27.5 T, counted as positive along the crystal's net spin moment.", "At Ir3 the calculation gives a contact hyperfine field of −30.7 T, counted as positive along the crystal's net spin moment.", "By Löwdin's projections in the DFT code, Ir1's d orbitals hold 7.92 electrons, and dxy + dx²−y² − (dxz + dyz)/2 − dz² is +0.07, with z along the axis of Vzz; Ir2's d orbitals hold 7.92 electrons, and dxy + dx²−y² − (dxz + dyz)/2 − dz² is −0.03, with z along the axis of Vzz; Ir3's d orbitals hold 7.90 electrons, and dxy + dx²−y² − (dxz + dyz)/2 − dz² is +0.06, with z along the axis of Vzz. These counts move charge from anions to cations, so they compare only between sites with like neighbours, and to about 0.03 electron. A positive imbalance makes Vzz more positive, but uneven p orbitals, which aren't counted, often outweigh it.", "The isomer shift is against Ir metal, from the density at the nucleus by a straight line that is fitted to the measured shifts of 7 sites. So few sites make the known error itself unsure, and five of them are complex ions, which we calculated in salts of our own choice.", "The remaining notes are on the crystal's structure and ground state.", "Another structure of this formula, one from the Materials Project in space group I4/mmm too but with its atoms arranged differently, lies 39 meV per atom below the crystal."]}, "run_times": {"this_property": ["r²SCAN single point with electric field gradients (8 atoms, 3,888 k-points, spin-polarised): 38 s on 16 vCPUs (Intel Xeon).", "r²SCAN single point with electric field gradients on a coarser k-mesh as a check (8 atoms, 1,728 k-points, spin-polarised): 3.4 min on 4 vCPUs (Intel Xeon).", "r²SCAN single point (8 atoms, 784 k-points, spin-polarised): 94 s on 4 vCPUs (Intel Xeon).", "Together these used 30 vCPU-minutes."]}}